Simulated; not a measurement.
{"material": "amorphous In₇₅Zn₂₅ oxide", "nominal_atomic_percent": {"In": 31.58, "O": 57.89, "Zn": 10.53}, "how_its_cells_were_made": "The learned potential PET-MAD-S 1.6 cooled 6 melts of about 101 atoms (starting temperature 3200 to 3600 K) at 70 to 78 K/ps, with its pressure corrected to DFT's, to 45% of their starting temperature, and then to 300 K in a few ps. VASP, in r²SCAN+rVV10 without spin, then relaxed each glass's atoms and volume at 0 K. Springs kept the hot anions from pairing. So fast a quench leaves more disorder than a real glass has, and the composition may really crystallise or unmix.", "cell": "Number 4 of 6. One cell's values scatter about the glass's.", "atoms_in_the_cell": {"In": 32, "O": 59, "Zn": 11}, "structure": {"method": "A learned potential's quench, last relaxed in r²SCAN+rVV10 by our DFT code.", "cubic_cell_side_angstrom": 11.024, "positions_angstrom": {"In": [[4.77, 9.04, 3.81], [5.16, 1.12, 4.78], [5.68, 2.91, 10.78], [3.44, 5.48, 10.33], [7.87, 3.65, 3.03], [9.74, 7.59, 5.94], [0.03, 1.7, 3.54], [2.97, 0.4, 2.22], [5.68, 7.32, 0.7], [6.46, 5.93, 8.38], [8.56, 2.95, 8.75], [10.51, 10.1, 7.73], [4.42, 5.04, 2.69], [8.33, 1.24, 5.95], [2.7, 10.43, 9.99], [0.67, 4.6, 2.18], [6.94, 6.87, 3.72], [6.19, 3.8, 5.72], [10.91, 10.01, 0.09], [8.36, 4.99, 0.3], [2.65, 2.75, 0.19], [1.84, 7.52, 7.92], [0.36, 4.6, 9.57], [2.17, 7.95, 1.4], [0.7, 1.74, 7.75], [10.08, 3.93, 5.87], [8.0, 11.02, 9.72], [2.52, 3.28, 4.76], [1.4, 6.6, 4.56], [9.18, 7.51, 9.33], [1.67, 10.17, 4.69], [7.11, 9.2, 6.79]], "O": [[6.52, 5.64, 1.9], [2.45, 5.03, 3.54], [6.41, 9.88, 8.65], [7.16, 4.48, 9.64], [9.1, 0.88, 8.04], [7.25, 10.75, 0.68], [1.25, 2.57, 9.69], [2.71, 7.22, 6.04], [4.98, 0.02, 2.95], [6.78, 1.71, 9.36], [7.65, 7.39, 10.93], [9.63, 3.42, 10.49], [0.16, 10.71, 3.3], [7.28, 3.0, 1.1], [2.01, 5.72, 8.81], [4.25, 3.98, 0.95], [2.8, 9.27, 2.93], [1.4, 8.59, 10.65], [3.73, 0.69, 8.55], [1.69, 0.1, 0.67], [0.36, 3.69, 4.17], [2.28, 1.31, 3.96], [9.08, 9.62, 6.22], [10.78, 5.85, 5.71], [6.36, 8.51, 2.36], [4.42, 9.33, 0.08], [1.63, 4.77, 0.3], [4.18, 1.28, 0.52], [4.1, 3.6, 9.5], [6.04, 8.17, 5.38], [5.04, 2.23, 6.64], [3.22, 9.01, 8.37], [2.12, 2.91, 6.73], [0.73, 10.98, 9.16], [8.07, 3.36, 6.74], [8.89, 7.69, 3.93], [3.81, 10.35, 5.32], [0.42, 8.46, 4.84], [5.33, 5.36, 6.8], [9.4, 9.49, 9.56], [7.01, 2.18, 4.46], [7.95, 7.24, 7.6], [4.71, 6.78, 3.82], [0.99, 2.54, 1.66], [10.53, 3.58, 7.89], [0.76, 6.79, 2.48], [9.81, 8.81, 1.54], [5.05, 6.82, 9.64], [6.58, 0.11, 6.18], [1.22, 10.86, 6.62], [3.73, 6.64, 1.11], [10.3, 1.76, 5.64], [9.49, 5.06, 2.1], [9.64, 0.64, 0.11], [7.52, 5.02, 4.54], [10.84, 7.96, 7.81], [4.58, 3.43, 4.2], [10.02, 6.01, 10.32], [9.17, 2.05, 2.84]], "Zn": [[7.93, 8.99, 1.2], [3.62, 2.75, 7.89], [3.16, 10.55, 7.11], [4.54, 6.77, 5.79], [5.39, 10.76, 0.98], [5.65, 0.8, 7.96], [9.84, 6.96, 2.23], [8.29, 1.26, 1.38], [4.95, 8.78, 9.28], [10.05, 9.25, 3.52], [10.89, 2.06, 0.08]]}}, "density": {"method": "The volume that VASP's r²SCAN+rVV10 gave after the learned potential's quench.", "known_error": "It was 4% from the measured density (root mean square) in 45 oxide glasses and dense films.", "g_per_cm3": 6.62}, "thermal_conductivity": {"method": "Calculated by the harmonic theory of Allen and Feldman, in r²SCAN+rVV10 without spin, by our plane-wave PAW DFT code. That relaxed the cell's atoms again at its volume, to 0.003 eV/Å, and found its force constants by perturbation theory, at 500 eV and Γ. They were interpolated to 4×4×4 wavevectors, with the long-ranged forces of the Born charges. A mode's diffusivity sums its couplings to the others by the heat flux, and we gave that sum's delta function a Gaussian's standard deviation of 0.93 meV, which is four spacings of the lower half of the modes. The modes have Bose–Einstein statistics, and the structure is frozen at every temperature. Anharmonicity, the long free paths of sound waves, any electrons' heat and a film's interfaces are left out.", "known_error": "It usually reads low, and it failed its check on films. For about 55 bulk oxide glasses at room temperature, it gave a median 0.8 of the measured value, and 0.65 to 1.1 for eight in ten. About a quarter of those were measured as diffusivities, which we multiplied by our own heat capacities. For 19 oxide and nitride films the median was 0.8 too, but that range was 0.5 to 1.6, and it predicted the changes between one laboratory's films no better than assuming none. In–Zn and In–Ga–Zn oxides read 0.45 to 0.75, and no oxide of Hf or Zr could be checked. Other temperatures are nearly unchecked, and the cold values can be much lower still, as Si₃N₄'s was at 100 K.", "at_300_k_w_per_m_k": 0.804, "along_x_y_and_z_at_300_k_w_per_m_k": [0.81, 0.817, 0.783], "by_temperature_w_per_m_k": {"100 K": 0.451, "150 K": 0.595, "200 K": 0.693, "250 K": 0.759, "300 K": 0.804, "400 K": 0.856, "500 K": 0.884, "600 K": 0.901}}, "dielectric_response": {"method": "Perturbation theory in r²SCAN+rVV10 by our DFT code, on a shifted 2×2×2 mesh, with the ions' part from the harmonic modes at Γ. One soft mode can dominate that part in a cell.", "known_error": "These weren't themselves checked against measurements. In 356 oxide cells both constants were a median 2% above those of a method in VASP, whose static constant erred by about 25% against measured oxides. That one was 1.6 to 1.8 times too high for five of nine films with much La or Zr, and only 0.4 to 0.6 of the four highest measured constants, those of Nb₂O₅, SrTa₂O₆, LaLuO₃ and a bismuth borate.", "electronic_dielectric_constant": 4.58, "static_dielectric_constant": 16.3, "mean_born_charges_e": {"In": 3.25, "O": -2.16, "Zn": 2.1}}, "run_times": ["r²SCAN+rVV10 relaxation, perturbation theory with a field and Allen–Feldman sums in our DFT code (102 atoms): 797 s on 16 vCPUs (AMD EPYC)."]}